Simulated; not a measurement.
{"formula": "HgBr2", "space_group": "Cmc2_1", "property": "electric field gradients and quadrupole couplings", "method": {"name": "r²SCAN+rVV10", "program": "dft", "known_error": "These runs use's own PAW data, which differ from the ground state's."}, "notes": ["The gradients are for atoms at rest. Vzz is the tensor's principal value of largest size. A coupling is the size of eQVzz/h, for the isotope's tabulated quadrupole moment Q (Stone, IAEA, INDC(NDS)-0833, 2021). A site's number counts its element's sites in the structure's order.", "Spin–orbit coupling is left out, which can move the gradients at and beside Hg. In our tests it moved some heavy elements' by next to nothing, and Bi's in Bi₂Se₃ by over half.", "We haven't compared a gradient at Hg with measurement, so the known error doesn't cover it.", "The remaining notes are on the crystal's structure and ground state.", "In a crystal of molecules, the gap in r²SCAN+rVV10 was typically 35 to 45% narrower than by G₀W₀ in our tests."], "structure": {"cell": {"a": 4.403, "b": 6.862, "c": 12.515}, "sites": [["Hg", "4a", 0, 0.1616, 0], ["Br", "4a", 0, 0.1119, 0.3683], ["Br", "4a", 0, 0.4355, 0.1316]], "relaxed_in": "r²SCAN+rVV10", "starting_structure": "a measured one from the Crystallography Open Database"}, "values": {"sites": {"Hg": {"Vzz_1e21_V_per_m2": -45.0, "asymmetry": 0.03, "Vzz_axis": "towards a neighbouring Br", "isotope": "201Hg", "quadrupole_coupling_size_MHz": 421, "highest_NQR_line_MHz": 211}, "Br1": {"Vzz_1e21_V_per_m2": 40.3, "asymmetry": 0.0, "isotope": "79Br", "quadrupole_coupling_size_MHz": 301, "highest_NQR_line_MHz": 150}, "Br2": {"Vzz_1e21_V_per_m2": 39.9, "asymmetry": 0.03, "isotope": "79Br", "quadrupole_coupling_size_MHz": 298, "highest_NQR_line_MHz": 149}}}, "ground_state": {"method": "r²SCAN+rVV10", "program": "dft", "energy_above_hull_meV_per_atom": 0, "magnetic_order": "none"}, "notes_on_the_results": {"notes": ["Among the atoms of Hg, Vzz lies along 2 different directions."]}, "run_times": {"this_property": ["r²SCAN+rVV10 single point with electric field gradients (6 atoms, 243 k-points): 14 s on 4 vCPUs (Intel Xeon)."]}}